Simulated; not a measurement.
{"formula": "Ti6Rh5Ga", "space_group": "Immm", "property": "relaxed structure and formation energy", "method": {"name": "r²SCAN", "program": "dft", "known_error": "On alloys and other crystals with few anions or none in our tests, it missed measured formation enthalpies by 0.05 eV per atom and volumes by 1.5% on average. Its competing phases and elements may have used any of our builds. Put on one zero, their energies agreed within 0.13 meV per atom in nine of ten, but about one magnetic run in fifty ended in another state."}, "notes": ["A learned potential took the relaxation's first steps, and DFT finished it. No distortion of lower symmetry was looked for, except any that an order of spins or orbitals brings, so the crystal may be unstable against one.", "The hull is built from a list of measured and predicted phases of these elements, in the same method. Most of those were relaxed by a learned potential and then loosely by DFT, which in a few left the potential's cell as it was.", "In our tests the cohesive energies of 22 transition metals missed by 0.4 eV per atom on average, and a compound carries its elements' errors in proportion.", "The states at the Fermi level are averaged over about 0.1 eV.", "A label such as Ti1 counts that element's sites, in the structure's order.", "The formation energy is relative to ω-Ti (lower in r²SCAN than its usual form), fcc Rh and α-Ga.", "Our list of phases has no other structure of this formula, so none was compared."], "caution": "Some of these results are doubtful; see the notes after them.", "structure": {"cell": {"a": 4.099, "b": 7.079, "c": 12.271}, "sites": [["Ti", "4g", 0, 0.2416, 0], ["Ti", "8l", 0, 0.2554, 0.3315], ["Rh", "2b", 0, 0.5, 0.5], ["Rh", "4i", 0, 0, 0.17], ["Rh", "4j", 0.5, 0, 0.3396], ["Ga", "2c", 0.5, 0.5, 0]], "relaxed_in": "r²SCAN", "before_relaxation": {"source": "a calculated one from the Alexandria database", "space_group": "Immm", "cell": {"a": 4.115, "b": 7.104, "c": 12.385}, "sites": [["Ti", "4g", 0, 0.2415, 0], ["Ti", "8l", 0, 0.2547, 0.3324], ["Rh", "2b", 0, 0.5, 0.5], ["Rh", "4i", 0, 0, 0.1703], ["Rh", "4j", 0.5, 0, 0.339], ["Ga", "2c", 0.5, 0.5, 0]]}}, "values": {"formation_energy_eV_per_atom": -0.721, "energy_above_hull_meV_per_atom": 65, "cohesive_energy_eV_per_atom": 5.57, "band_gap_eV": 0.0, "states_at_fermi_level_per_eV_per_atom": 0.85, "unenhanced_sommerfeld_coefficient_mJ_per_K2_per_mol_of_atoms": 2.01, "density_g_per_cm3": 8.13, "volume_Å3_per_atom": 14.83, "magnetic_order": "antiferromagnetic", "kind_of_order_is_decided_in_this_method": true, "net_moment_μB_per_formula_unit": 0.0, "dimensions_of_bonding": 3, "is_polar": false, "nearest_neighbours_Å": {"Ti–Rh": 2.67, "Ti–Ga": 2.75}, "neighbours": {"Ti1": "6 Rh (2 at 2.67, 2 at 2.69 and 2 at 2.70 Å), 2 Ga at 2.75 Å and 5 Ti (4 at 2.91 and 1 at 3.42 Å)", "Ti2": "7 Rh at 2.68 to 2.73 Å, 1 Ga at 2.75 Å and 4 Ti (2 at 2.87 and 2 at 2.91 Å) [cuboctahedron]", "Rh1": "8 Ti (4 at 2.67 and 4 at 2.70 Å) and 4 Rh at 2.92 Å [cuboctahedron]", "Rh2": "8 Ti (6 at 2.68 and 2 at 2.70 Å) and 4 Rh at 2.92 Å [cuboctahedron]", "Rh3": "8 Ti (2 at 2.69, 2 at 2.72 and 4 at 2.73 Å), 2 Ga at 2.84 Å and 2 Rh at 2.92 Å [cuboctahedron]", "Ga": "8 Ti at 2.75 Å and 4 Rh at 2.84 Å [cuboctahedron]"}, "lowest_mixture_of_other_formulas": [{"formula": "Ti2Rh", "space_group": "I4/mmm", "share_of_atoms": 0.5, "formation_energy_eV_per_atom": -0.667, "structure_is_from": "the Materials Project"}, {"formula": "Rh2TiGa", "space_group": "I4/mmm", "share_of_atoms": 0.333, "formation_energy_eV_per_atom": -0.951, "structure_is_from": "OQMD"}, {"formula": "TiRh", "space_group": "Cmcm", "share_of_atoms": 0.167, "formation_energy_eV_per_atom": -0.814, "structure_is_by_analogy": true}], "energy_above_that_mixture_meV_per_atom": 65}, "notes_on_the_results": {"notes": ["DFT often gives a metal weak moments that the real one lacks, so this one's may not be real."]}, "run_times": {"relaxation_and_ground_state": ["The learned potential PET-MAD, first guess at the structure, which DFT may not use (12 atoms): 14 s on 4 vCPUs (Intel Xeon).", "r²SCAN single point, 13 runs (12 atoms): from 12 s (192 k-points, light settings) to 45 s (192 k-points, spin-polarised, light settings) on 4 vCPUs (AMD EPYC), summing to 6.7 min.", "r²SCAN single point, 6 runs (spin-polarised): from 14 s (12 atoms, 192 k-points, light settings) to 38 s (12 atoms, 480 k-points) on 16 vCPUs (AMD EPYC), summing to 2.8 min.", "r²SCAN relaxation, 4 runs (12 atoms): from 15 s (480 k-points, 5 steps) to 43 s (480 k-points, spin-polarised, 5 steps) on 16 vCPUs (AMD EPYC), summing to 1.7 min.", "r²SCAN single point with band energies (12 atoms, 480 k-points, bands at 314 k-points, spin-polarised): 44 s on 16 vCPUs (AMD EPYC).", "Together these used 1.9 vCPU-hours."]}}